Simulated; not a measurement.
{"material": "amorphous SiO₂/largely crystalline HfO₂ with an oxide layer of 50% Mg and 50% Nb, at 10.9×10¹⁴ cations/cm²", "family": "thinner and thicker dipole layers between amorphous silica and largely crystalline hafnia", "design": {"dopant": "Mg", "codopant": "Nb", "share": 50, "cations": 12}, "added_cations_1e14_per_cm2": {"Mg": 5.44, "Nb": 5.44}, "method": "Learned potentials made this structure. NEP89 quenched the two films, and PET-MAD relaxed them, and then, with every mass set to 25 u, melted the middle of the stack at 5000 K, held it at 3200 K for 4.5 ps, cooled it to 1400 K in 9 ps and then to 100 K, and relaxed it. r²SCAN at 500 eV (PAW, Γ point, dipole correction) then relaxed it for up to 12 steps, towards 0.12 eV/Å. Atoms tagged 0 stayed where the potentials put them, and those tagged 2 moved as one body. The undoped stacks' and crystalline oxides' values were calculated beforehand in the DFT code, with the same PAW files. A threshold shift is the vacuum step of a blank, which is the same stack with a layer of HfO₂, less this stack's. The blank's layer has as many cations as this one. What HSE06 adds to the blank is taken from a blank with eight. No cell was tested for whether bonds still join the silica to the hafnia.", "check_against_measurements": "At this dose the method failed its check. With La, Al and Y, mean shifts from the blank were 0.37 V off, where predicting no shift gives 0.29, though the three came out in the measured order. From the stack with no layer, which wasn't the check's zero, they were 0.20 V off. The measured values were interpolated or scaled from other doses, and the other elements and quantities are unchecked at this one. Measured with Mg alone, in other stacks: −0.2 V (Ritzenthaler et al., ICICDT 2015) and −0.5 V (Sato et al., VLSI Symposium 2008), both at unknown doses. No measured shift was compared for Nb.", "limits": "There is no silicon channel, gate metal or fixed charge, and the layer was put at the interface by hand. The potentials have no explicit long-range electrostatics. PET-MAD's energies favour large dipoles more than r²SCAN's do, so it probably exaggerates differences between layers. The slab's free faces can set its gap. The melt's height is fixed by an assumed volume for each oxide, which the added thickness mostly repeats.", "note": "This is one small glass. Its step scatters from glass to glass by 0.6 to 1.2 V, depending on the layer, so only the mean of many is a prediction. A state's shares are as the DFT code divides it among the atoms, and another division would give other shares.", "zero_of_the_shifts": "The blank only adds HfO₂ to HfO₂, which should shift nothing, yet its vacuum step lies 0.41 ± 0.05 V from that of the stack with no layer, for an unknown cause. So the zero of these shifts is unsure by about that much, and those from the blank were mostly more negative than the measured ones. This layer's mean shift is negative from the blank and positive from the stack with no layer, so the calculation doesn't show which way it moves a threshold.", "threshold_shift_of_all_cells_V": {"mean": -0.16, "standard_error": 0.075, "cells": 128, "mean_from_the_stack_with_no_layer": 0.25}, "r2SCAN": {"vacuum_step_hafnia_less_silica_eV": -1.325, "slab_gap_eV": 2.836, "highest_filled_state_shares": {"Si": 0.0, "O": 0.95, "Hf": 0.05, "Mg": 0.0, "Nb": 0.0}, "lowest_empty_state_shares": {"Si": 0.01, "O": 0.32, "Hf": 0.03, "Mg": 0.0, "Nb": 0.65}, "threshold_shift_V": -0.61, "largest_force_left_eV_per_angstrom": 0.119, "dopants": {"Mg": {"effective_coordination_number": 4.44, "oxygen_bond_angstrom": 2.03, "share_of_its_oxygens_on_Si": 0.55, "share_of_its_oxygens_on_Hf": 0.32}, "Nb": {"effective_coordination_number": 4.65, "oxygen_bond_angstrom": 1.921, "share_of_its_oxygens_on_Si": 0.21, "share_of_its_oxygens_on_Hf": 0.54}}, "Si_O_Si_bridges": 42, "oxygens_on_one_Si": 12, "O_O_bonds": 0}, "structure_from_the_learned_potentials": {"cell_angstrom": [10.5, 10.5, 30.0], "elements": "Si O Si Si Si O O Si O O Si O O O O O Si O Si O O O O Si O Si Si O O O O Si O O O Si Si Si O O O Si Si Si Si O Si O O O O O O Si O O Si O O O O O O O O O Si O O Si O O Hf Hf O O O O Hf O Hf O O O O O O O Hf O O O O Hf Hf O O O Hf Hf O O Hf Hf O O O Hf O O O O O O O Hf Hf O Hf O O O O O O O O Hf O Hf O Hf Hf O O Hf O Hf O Hf O Hf Hf O O O Mg O O O O Nb Nb O O Mg O O Mg O O O Nb O O O Mg O Mg O O O Nb Nb Mg Nb O", "tags": "000101000001100001110101011000110100001110110110101011000011010011101011212221211122111211212222122122212211221122212211112211121211211221221111111111111111111111111111111111111", "positions_angstrom": [[4.517, 4.554, 6.148], [3.075, 4.313, 6.842], [4.161, 9.939, 6.165], [7.165, 1.035, 12.12], [8.043, 7.101, 6.231], [2.96, 2.348, 11.287], [4.951, 3.144, 5.492], [3.866, 0.668, 8.646], [1.1, 3.578, 8.508], [8.564, 9.489, 8.597], [5.426, 1.963, 6.509], [7.99, 6.799, 13.351], [10.112, 9.558, 10.837], [9.339, 2.092, 8.236], [1.422, 2.11, 6.401], [8.844, 5.83, 5.634], [1.598, 0.598, 6.982], [7.01, 5.484, 11.47], [3.325, 0.757, 11.482], [7.626, 10.395, 11.026], [9.036, 8.365, 6.293], [4.534, 4.711, 11.555], [6.899, 2.22, 7.074], [9.773, 2.122, 13.245], [2.257, 0.732, 8.46], [5.411, 6.076, 11.116], [8.616, 9.326, 10.261], [7.51, 6.721, 7.728], [4.508, 1.939, 7.863], [8.569, 0.456, 6.34], [9.762, 5.822, 11.695], [8.299, 6.527, 11.783], [5.689, 4.797, 7.255], [6.356, 8.533, 14.379], [2.621, 10.382, 5.946], [6.006, 6.187, 8.027], [9.541, 4.578, 6.35], [8.461, 1.982, 6.855], [4.23, 0.419, 10.174], [5.523, 6.081, 9.528], [1.551, 0.139, 15.247], [9.264, 9.726, 7.129], [3.178, 3.781, 12.04], [4.103, 6.933, 15.062], [1.624, 3.633, 6.955], [2.041, 10.241, 11.418], [0.587, 10.008, 12.061], [5.227, 0.574, 5.694], [5.141, 7.449, 11.798], [0.638, 4.596, 6.091], [1.802, 4.654, 11.685], [5.017, 7.252, 7.306], [8.204, 7.803, 10.781], [6.832, 6.98, 14.46], [9.304, 4.631, 7.983], [4.519, 5.859, 5.157], [5.155, 7.275, 5.68], [0.322, 10.137, 7.174], [8.833, 9.687, 14.967], [4.088, 0.322, 12.823], [6.736, 7.377, 5.296], [10.396, 3.596, 13.037], [4.384, 8.617, 5.259], [4.37, 9.854, 7.805], [8.684, 4.144, 15.616], [9.988, 3.614, 10.461], [0.172, 4.456, 11.696], [8.979, 3.137, 5.833], [2.407, 7.67, 18.834], [10.008, 3.449, 8.868], [3.552, 3.357, 13.541], [0.175, 0.974, 12.601], [3.704, 2.968, 23.323], [3.937, 4.028, 19.486], [8.948, 1.558, 22.837], [3.707, 1.596, 24.797], [1.957, 4.086, 23.02], [8.351, 0.647, 18.975], [0.206, 2.972, 23.318], [5.324, 2.611, 18.941], [5.556, 1.358, 20.723], [3.51, 5.534, 20.789], [5.453, 1.558, 22.837], [3.702, 6.856, 24.768], [3.649, 0.247, 20.615], [0.252, 7.863, 21.215], [3.232, 5.108, 17.938], [1.96, 9.343, 23.009], [5.296, 6.784, 20.759], [1.742, 8.155, 16.211], [7.205, 4.417, 24.841], [0.479, 5.55, 20.059], [3.702, 4.414, 24.843], [0.208, 8.226, 23.289], [5.453, 5.564, 24.407], [8.953, 4.083, 23.026], [3.327, 10.456, 17.599], [3.711, 9.652, 24.827], [8.958, 0.302, 24.414], [0.331, 3.698, 19.235], [5.453, 4.084, 23.031], [0.207, 4.417, 24.836], [7.208, 8.223, 23.293], [4.954, 1.196, 17.228], [0.204, 6.856, 24.761], [5.45, 6.811, 22.815], [3.798, 2.753, 21.194], [9.037, 6.868, 20.496], [5.462, 9.341, 23.012], [1.957, 6.816, 22.811], [6.948, 2.803, 21.023], [4.726, 2.801, 16.117], [7.202, 1.598, 24.798], [0.209, 9.654, 24.827], [0.207, 1.597, 24.788], [7.197, 9.422, 19.478], [3.709, 8.224, 23.29], [7.202, 6.857, 24.769], [7.296, 4.016, 19.438], [3.681, 8.079, 21.102], [5.44, 8.07, 19.15], [9.068, 4.016, 18.374], [8.949, 6.813, 22.811], [7.212, 9.653, 24.832], [8.193, 5.132, 20.734], [5.681, 5.243, 19.575], [0.337, 2.757, 20.978], [1.956, 5.564, 24.399], [6.83, 10.404, 21.084], [7.202, 2.97, 23.324], [6.711, 4.416, 17.323], [3.775, 9.343, 19.213], [8.955, 5.564, 24.402], [0.584, 5.629, 17.355], [7.208, 7.774, 21.01], [5.46, 0.302, 24.416], [1.961, 1.56, 22.835], [8.983, 5.703, 16.899], [8.957, 9.341, 23.01], [1.96, 0.302, 24.413], [10.344, 9.948, 16.966], [2.049, 1.548, 20.756], [1.902, 6.836, 20.711], [5.005, 0.088, 15.536], [7.042, 1.426, 16.424], [9.198, 8.797, 19.398], [4.973, 1.729, 13.911], [2.237, 2.894, 19.164], [3.604, 8.216, 14.254], [0.119, 1.82, 17.969], [0.475, 8.946, 13.322], [7.067, 10.034, 15.458], [0.612, 1.51, 16.105], [9.881, 7.222, 15.647], [7.028, 9.186, 17.12], [3.214, 9.549, 15.717], [8.372, 2.13, 12.437], [6.376, 3.402, 14.161], [6.259, 7.193, 17.469], [5.396, 6.176, 14.352], [1.691, 2.91, 15.966], [5.974, 2.006, 11.696], [0.112, 8.816, 15.23], [1.035, 0.04, 19.895], [7.375, 6.624, 15.922], [5.535, 0.087, 18.915], [3.273, 3.874, 15.381], [2.92, 5.816, 15.358], [6.428, 3.75, 12.267], [8.157, 6.615, 18.496], [4.416, 7.4, 16.611], [9.702, 1.828, 14.844], [10.016, 10.421, 18.747], [7.048, 3.301, 15.874], [4.831, 8.969, 12.96], [2.216, 6.508, 17.185], [6.772, 0.458, 13.59]]}, "structure_after_r2SCAN": {"cell_angstrom": [10.5, 10.5, 30.0], "elements": "Si O Si Si Si O O Si O O Si O O O O O Si O Si O O O O Si O Si Si O O O O Si O O O Si Si Si O O O Si Si Si Si O Si O O O O O O Si O O Si O O O O O O O O O Si O O Si O O Hf Hf O O O O Hf O Hf O O O O O O O Hf O O O O Hf Hf O O O Hf Hf O O Hf Hf O O O Hf O O O O O O O Hf Hf O Hf O O O O O O O O Hf O Hf O Hf Hf O O Hf O Hf O Hf O Hf Hf O O O Mg O O O O Nb Nb O O Mg O O Mg O O O Nb O O O Mg O Mg O O O Nb Nb Mg Nb O", "tags": "000101000001100001110101011000110100001110110110101011000011010011101011212221211122111211212222122122212211221122212211112211121211211221221111111111111111111111111111111111111", "positions_angstrom": [[4.517, 4.554, 6.148], [3.075, 4.313, 6.842], [4.161, 9.939, 6.165], [7.152, 1.183, 12.022], [8.043, 7.101, 6.231], [2.962, 2.478, 11.188], [4.951, 3.144, 5.492], [3.866, 0.668, 8.646], [1.1, 3.578, 8.508], [8.564, 9.489, 8.597], [5.426, 1.963, 6.509], [7.967, 6.958, 13.306], [10.103, 9.671, 10.797], [9.339, 2.092, 8.236], [1.422, 2.11, 6.401], [8.844, 5.83, 5.634], [1.598, 0.598, 6.982], [6.992, 5.61, 11.449], [3.298, 0.889, 11.441], [7.631, 10.511, 10.976], [9.036, 8.365, 6.293], [4.512, 4.833, 11.538], [6.899, 2.22, 7.074], [9.737, 2.283, 13.188], [2.257, 0.732, 8.46], [5.391, 6.189, 11.095], [8.608, 9.417, 10.244], [7.51, 6.721, 7.728], [4.508, 1.939, 7.863], [8.569, 0.456, 6.34], [9.737, 5.93, 11.639], [8.281, 6.643, 11.754], [5.689, 4.797, 7.255], [6.326, 8.736, 14.282], [2.621, 10.382, 5.946], [6.006, 6.187, 8.027], [9.541, 4.578, 6.35], [8.461, 1.982, 6.855], [4.222, 0.452, 10.175], [5.506, 6.098, 9.512], [1.486, 0.332, 15.135], [9.264, 9.726, 7.129], [3.152, 3.904, 11.969], [4.054, 7.131, 14.962], [1.624, 3.633, 6.955], [2.01, 10.388, 11.39], [0.554, 10.159, 12.018], [5.227, 0.574, 5.694], [5.128, 7.589, 11.715], [0.638, 4.596, 6.091], [1.781, 4.775, 11.601], [5.017, 7.252, 7.306], [8.182, 7.912, 10.76], [6.79, 7.184, 14.386], [9.304, 4.631, 7.983], [4.519, 5.859, 5.157], [5.155, 7.275, 5.68], [0.322, 10.137, 7.174], [8.787, 9.923, 14.922], [4.063, 0.488, 12.786], [6.736, 7.377, 5.296], [10.393, 3.743, 12.998], [4.384, 8.617, 5.259], [4.37, 9.854, 7.805], [8.593, 4.394, 15.469], [9.973, 3.674, 10.451], [0.156, 4.574, 11.644], [8.979, 3.137, 5.833], [2.35, 7.923, 18.704], [10.008, 3.449, 8.868], [3.487, 3.47, 13.472], [0.114, 1.123, 12.531], [3.648, 3.277, 23.204], [3.901, 4.31, 19.37], [8.892, 1.866, 22.718], [3.65, 1.905, 24.678], [1.901, 4.395, 22.902], [8.278, 0.914, 18.848], [0.15, 3.28, 23.199], [5.275, 2.866, 18.839], [5.503, 1.628, 20.618], [3.454, 5.832, 20.649], [5.397, 1.866, 22.718], [3.646, 7.164, 24.649], [3.587, 0.553, 20.474], [0.204, 8.166, 21.094], [3.219, 5.358, 17.808], [1.904, 9.652, 22.89], [5.232, 7.067, 20.644], [1.718, 8.363, 16.08], [7.149, 4.725, 24.722], [0.428, 5.851, 19.936], [3.645, 4.722, 24.724], [0.152, 8.535, 23.17], [5.397, 5.873, 24.288], [8.897, 4.392, 22.907], [3.261, 10.71, 17.471], [3.655, 9.961, 24.708], [8.902, 0.61, 24.296], [0.292, 3.996, 19.11], [5.397, 4.393, 22.912], [0.151, 4.725, 24.717], [7.152, 8.531, 23.174], [4.902, 1.438, 17.134], [0.148, 7.165, 24.642], [5.394, 7.12, 22.696], [3.743, 3.055, 21.081], [8.993, 7.142, 20.397], [5.406, 9.649, 22.893], [1.901, 7.124, 22.692], [6.897, 3.073, 20.926], [4.709, 3.066, 16.058], [7.146, 1.907, 24.679], [0.153, 9.962, 24.708], [0.151, 1.906, 24.669], [7.141, 9.682, 19.366], [3.653, 8.532, 23.172], [7.146, 7.165, 24.65], [7.261, 4.278, 19.342], [3.617, 8.384, 20.983], [5.366, 8.32, 19.033], [9.016, 4.24, 18.252], [8.893, 7.121, 22.692], [7.156, 9.962, 24.713], [8.185, 5.386, 20.612], [5.649, 5.508, 19.495], [0.297, 3.081, 20.86], [1.9, 5.873, 24.28], [6.772, 10.669, 20.968], [7.146, 3.279, 23.205], [6.678, 4.677, 17.223], [3.713, 9.615, 19.104], [8.898, 5.873, 24.283], [0.548, 5.809, 17.258], [7.146, 8.043, 20.89], [5.404, 0.611, 24.297], [1.905, 1.868, 22.716], [8.919, 5.914, 16.808], [8.901, 9.65, 22.891], [1.904, 0.611, 24.294], [10.356, 10.171, 16.91], [1.995, 1.855, 20.645], [1.84, 7.126, 20.601], [4.952, 0.335, 15.431], [6.994, 1.648, 16.316], [9.142, 9.071, 19.303], [4.941, 1.899, 13.846], [2.186, 3.181, 19.043], [3.581, 8.413, 14.14], [0.068, 2.065, 17.88], [0.433, 9.103, 13.273], [7.009, 10.258, 15.366], [0.579, 1.704, 16.032], [9.826, 7.444, 15.593], [6.929, 9.415, 17.024], [3.169, 9.784, 15.564], [8.338, 2.296, 12.374], [6.308, 3.552, 14.051], [6.192, 7.409, 17.386], [5.359, 6.37, 14.272], [1.706, 3.059, 15.88], [5.976, 2.141, 11.531], [0.055, 9.035, 15.173], [0.96, 0.334, 19.835], [7.325, 6.858, 15.851], [5.471, 0.337, 18.806], [3.241, 4.088, 15.288], [2.863, 6.024, 15.244], [6.434, 3.855, 12.16], [8.122, 6.872, 18.397], [4.362, 7.604, 16.505], [9.654, 2.03, 14.792], [9.958, 10.696, 18.674], [6.975, 3.534, 15.776], [4.819, 9.135, 12.851], [2.16, 6.74, 17.078], [6.728, 0.637, 13.492]]}, "run_times": ["melt and quench of 2 cells with the learned potential PET-MAD, 64 runs (177 atoms): 2,523 to 6,088 s each on 4 vCPUs (AMD EPYC, Intel Xeon).", "r²SCAN relaxation, 128 runs (177 atoms): 108 to 919 s each on 16 vCPUs (AMD EPYC, Intel Xeon).", "HSE06 single point, 4 runs (177 atoms): 481 to 632 s each on 16 vCPUs (AMD EPYC)."]}